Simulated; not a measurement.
{"formula": "Sn4Te2SeS", "space_group": "P2/m", "property": "orbital make-up of the electronic states", "method": {"name": "r²SCAN+rVV10, with Löwdin's projections of the states", "program": "our DFT code", "known_error": "In our tests on 61 crystals, our DFT code and VASP agreed within 0.05 eV on a centre and 1 point on a share nine times in ten, but another choice of orbitals often changes a share by 10 to 60% of itself, and typically moves a centre by 0.1 eV, or by 0.3 for an early metal's d and 0.7 for a metal's p."}, "notes": ["Our DFT code projects the states on free atoms' orbitals, made orthogonal by Löwdin's method, and our own script averages over energy, so counts and shares are approximate.", "A shell's centre is the mean energy of the middle 80% of its filled states, over all its element's atoms, and its marks are the means around their 10% and 90% points. Its count includes its share of the bonds, so a formally empty shell has one too.", "Energies are from the Fermi level, and states are counted down to −17 eV. A shell may have gaps between its marks, so its centre is a mean and needn't be a level. Weight in a distant band can pull a mark far out, and the centre too.", "Densities of states are of both spins, and are converged to about 5%, except beside narrow peaks and in dips. Those at the Fermi level are averaged over about 0.1 eV, so beside a steep edge they take in its tail.", "The rest of the states lies in shells that aren't named, such as most elements' outer s, or in no orbital, as between the atoms.", "These states are calculated without spin–orbit coupling, which would split Se 4p, Sn 5p and Te 5p.", "The remaining notes are on the crystal's structure and ground state.", "The ground state's two gaps alone don't show whether spin–orbit coupling has inverted the bands."], "caution": "The crystal's structure or ground state is in some doubt; see the notes after the results.", "values": {"filled_shells": {"Sn 5s": {"electrons_per_atom": 1.9, "centre_eV": -6.62, "lower_mark_eV": -9.6, "upper_mark_eV": -1.5}, "Sn 5p": {"electrons_per_atom": 1.8, "centre_eV": null, "lower_mark_eV": null, "upper_mark_eV": -1.7}, "Te 5s": {"electrons_per_atom": 1.8, "centre_eV": -11.93, "lower_mark_eV": -12.7, "upper_mark_eV": -8.1}, "Te 5p": {"electrons_per_atom": 4.3, "centre_eV": -3.41, "lower_mark_eV": -7.1, "upper_mark_eV": -1.4}, "Se 4p": {"electrons_per_atom": 4.5, "centre_eV": -3.87, "lower_mark_eV": -7.3, "upper_mark_eV": -1.5}, "S 3p": {"electrons_per_atom": 4.6, "centre_eV": -3.87, "lower_mark_eV": -7.0, "upper_mark_eV": -1.6}}, "states_at_the_fermi_level_per_eV_per_atom": 0.004, "mean_states_per_eV_per_atom_in_ranges_from_the_fermi_level": {"−1.5 to 0 eV": 0.29, "−0.3 to 0 eV": 0.005, "0 to 0.3 eV": 0.042, "0 to 1.5 eV": 0.47}, "shares_at_the_fermi_level_percent": {"Sn 5p": 58, "Sn 5s": 8, "Te 5s": 8, "Te 5p": 8, "S 3p": 5, "Se 4p": 3, "the rest": 10}, "states_at_the_fermi_level_per_eV_per_atom_of_its_element": {"Sn 5s": 0.001, "Sn 5p": 0.005, "Te 5s": 0.001, "Te 5p": 0.001, "Se 4p": 0.001, "S 3p": 0.001}}, "structure": {"cell": {"a": 7.446, "b": 4.327, "c": 7.492, "beta": 109.6}, "sites": [["Sn", "2m", 0.2706, 0, 0.7518], ["Sn", "2n", 0.273, 0.5, 0.2622], ["Te", "1a", 0, 0, 0], ["Te", "1f", 0, 0.5, 0.5], ["Se", "1e", 0.5, 0.5, 0], ["S", "1g", 0.5, 0, 0.5]], "relaxed_in": "r²SCAN+rVV10", "starting_structure": "a calculated one from the Alexandria database"}, "ground_state": {"method": "r²SCAN+rVV10", "program": "our DFT code", "energy_above_hull_meV_per_atom": 50, "magnetic_order": "none"}, "notes_on_the_results": {"notes": ["Part of Sn 5p lies far down, among the s bands, which pull its lower mark down to −12.3 eV, and can pull its centre too, which comes out at −4.65 eV, so neither is given as a value.", "Within 1.5 eV of the Fermi level the density of states, per eV and atom and averaged over about 0.1 eV, is highest (0.73) at +0.75 eV. Unaveraged, it is under 0.002, as in a gap or a very light band, from about −0.17 to +0.07 eV.", "The remaining notes are on the crystal's structure and ground state.", "The ground state's bands, in r²SCAN+rVV10, touch or overlap only slightly, and that functional can close a real gap."]}, "run_times": {"this_property": ["Our DFT code, r²SCAN+rVV10 single point with density of states (8 atoms, 112 k-points, 1,500-point k-mesh for the density of states): 43 s on 16 vCPUs (AMD EPYC)."]}}